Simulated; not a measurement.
{"formula": "YMgScS4", "space_group": "Imma", "property": "relaxed structure and formation energy", "method": {"name": "r²SCAN", "program": "dft", "known_error": "On compounds other than oxides and halides in our tests, it missed measured formation enthalpies by 0.06 eV per atom and volumes by 1.6% on average. Its competing phases and elements may have used one too. Put on one zero, their energies agreed within 0.13 meV per atom in nine of ten, but about one magnetic run in fifty ended in another state."}, "notes": ["A learned potential took the relaxation's first steps, and DFT finished it. No distortion of lower symmetry was looked for, except any that an order of spins or orbitals brings, so the crystal may be unstable against one.", "The hull is built from a list of measured and predicted phases of these elements, in the same method. Most of those were relaxed by a learned potential and then loosely by DFT, which in a few left the potential's cell as it was.", "In our tests the cohesive energies of 22 transition metals missed by 0.4 eV per atom on average, and a compound carries its elements' errors in proportion.", "A label such as S1 counts that element's sites, in the structure's order.", "Our list of phases has no other structure of this formula, so none was compared.", "The gap in r²SCAN is typically 20 to 30% too narrow, by our tests."], "structure": {"cell": {"a": 7.642, "b": 7.774, "c": 10.908}, "sites": [["Y", "4a", 0, 0, 0], ["Mg", "4e", 0, 0.25, 0.6256], ["Sc", "4c", 0.25, 0.25, 0.25], ["S", "8h", 0, 0.0197, 0.2496], ["S", "8i", 0.246, 0.25, 0.0124]], "relaxed_in": "r²SCAN", "before_relaxation": {"source": "a calculated one from the Alexandria database", "space_group": "Imma", "cell": {"a": 7.669, "b": 7.805, "c": 10.947}, "sites": [["Y", "4a", 0, 0, 0], ["Mg", "4e", 0, 0.25, 0.6258], ["Sc", "4c", 0.25, 0.25, 0.25], ["S", "8h", 0, 0.0202, 0.2496], ["S", "8i", 0.2459, 0.25, 0.0126]]}}, "values": {"formation_energy_eV_per_atom": -2.115, "energy_above_hull_meV_per_atom": 16, "cohesive_energy_eV_per_atom": 5.21, "band_gap_eV": 2.08, "gap_is_direct": true, "least_direct_gap_eV": 2.08, "density_g_per_cm3": 2.94, "volume_Å3_per_atom": 23.14, "magnetic_order": "none", "dimensions_of_bonding": 3, "is_polar": false, "nearest_neighbours_Å": {"Mg–S": 2.46, "Sc–S": 2.59, "Y–S": 2.71}, "neighbours": {"Y": "6 S (4 at 2.71 and 2 at 2.73 Å) [YS₆ octahedron, angles 85 to 95°]", "Mg": "4 S (2 at 2.46 and 2 at 2.50 Å) [MgS₄ tetrahedron, angles 104 to 114°]", "Sc": "6 S (2 at 2.59 and 4 at 2.62 Å) [ScS₆ octahedron, angles 86 to 94°]", "S1": "1 Mg at 2.50 Å, 2 Sc at 2.62 Å and 1 Y at 2.73 Å", "S2": "1 Mg at 2.46 Å, 1 Sc at 2.59 Å and 2 Y at 2.71 Å"}, "shortest_distances_of_other_pairs_Å": {"Sc–Sc": 3.82, "Y–Sc": 3.86, "Y–Y": 3.89}, "lowest_mixture_of_other_formulas": [{"formula": "MgSc2S4", "space_group": "Fd-3m", "share_of_atoms": 0.5, "formation_energy_eV_per_atom": -2.062, "structure_is_from": "the Materials Project"}, {"formula": "Y2S3", "space_group": "Ia-3", "share_of_atoms": 0.357, "formation_energy_eV_per_atom": -2.408, "structure_is_by_analogy": true}, {"formula": "MgS", "space_group": "Fm-3m", "share_of_atoms": 0.143, "formation_energy_eV_per_atom": -1.677, "structure_is_from": "the Materials Project"}], "energy_above_that_mixture_meV_per_atom": 16}, "notes_on_the_results": {"notes": ["Through its 6 S, Y shares edges with 2 Y and 4 Sc, and corners with 6 Mg. Through its 4 S, Mg shares corners with 6 Y and 6 Sc. Through its 6 S, Sc shares edges with 4 Y and 2 Sc, and corners with 6 Mg.", "The formation energy is relative to hcp Y (ferromagnetic in r²SCAN, unlike the real metal; the moments lower that metal by about 40 meV per Y atom), hcp Mg, hcp Sc (ferromagnetic in r²SCAN, unlike the real metal; the moments lower that metal by about 40 meV per Sc atom) and orthorhombic S₈.", "The Y₂S₃ in the mixture lies 9 meV per atom below a measured form, which is in space group P2_1/m (COD 4030479).", "No moments survive from a start with parallel spins.", "The band gap is direct, at Γ."]}, "run_times": {"relaxation_and_ground_state": ["The learned potential PET-MAD, first guess at the structure, which DFT may not use (14 atoms): 16 s on 4 vCPUs (AMD EPYC).", "r²SCAN single point, 2 runs (14 atoms): 10 s (3×3×3 k-mesh, spin-polarised) and 16 s (5×5×5 k-mesh) on 4 vCPUs (AMD EPYC).", "r²SCAN relaxation (14 atoms, 3×3×3 k-mesh, 4 steps): 10 s on 4 vCPUs (AMD EPYC).", "r²SCAN single point with band energies (14 atoms, 3×3×3 k-mesh, bands at 54 k-points): 8 s on 16 vCPUs (AMD EPYC).", "r²SCAN single point with band energies (14 atoms, 3×3×3 k-mesh, bands at 4 k-points): 9 s on 4 vCPUs (AMD EPYC).", "Together these used 6.2 vCPU-minutes."]}}